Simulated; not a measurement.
{"formula": "Bi2NiRhO6", "space_group": "P2_1/c", "property": "band gap", "method": {"name": "HSE06, without phonons or spin–orbit coupling", "program": "dft", "known_error": "In our tests on 44 magnetic insulators of 3d metals, HSE06 missed the measured gap, mostly an edge of absorption, by 0.7 eV on average, and was usually too wide."}, "notes": ["The least direct gap is taken within one spin.", "Spin–orbit coupling, which is left out, may narrow or close this gap.", "In our tests on 266 insulators with bismuth, it took 0.45 eV off the gap in the median, and up to 1.7.", "HSE06's band edges were sought on its k-mesh, at points where the ground state's bands lie at or near their edges, and where its own levels pointed to a narrower gap. So a place that symmetry doesn't fix is usually taken from those bands, and is only rough.", "HSE06 with spin–orbit coupling isn't set up here for magnets.", "An atomic sphere holds only a third to three quarters of a 4d or 5d ion's spin.", "Coordinates of k are in the reciprocal axes of the conventional cell.", "The remaining notes are on the crystal's structure and ground state.", "r²SCAN+U can choose the wrong magnetic order, or give one to a crystal that really has none."], "caution": "Some of these results are doubtful; see the notes after them.", "structure": {"cell": {"a": 5.425, "b": 5.728, "c": 9.529, "beta": 125.43}, "sites": [["Bi", "4e", 0.2285, 0.0614, 0.7371], ["Ni", "2a", 0, 0, 0], ["Rh", "2d", 0.5, 0, 0.5], ["O", "4e", 0.1475, 0.1815, 0.4671], ["O", "4e", 0.246, 0.7121, 0.4398], ["O", "4e", 0.3593, 0.039, 0.2539]], "relaxed_in": "r²SCAN+U (U = 2.4 eV on Ni)", "starting_structure": "a calculated one from the Alexandria database"}, "values": {"band_gap_eV": 0.38, "gap_type": "indirect", "valence_top_at": "zone-boundary point k = (0.5, 0.5, −1)", "conduction_bottom_at": "near k = (0.31, 0, −0.52)", "least_direct_gap_eV": 0.54, "least_direct_gap_at": "near k = (0.35, 0, −0.58)", "band_gap_with_spin_orbit_eV": null, "sizes_of_the_largest_moments_within_atomic_spheres_μB": {"Ni": 1.68, "Rh": 0.41}}, "ground_state": {"method": "r²SCAN+U", "program": "dft", "energy_above_hull_meV_per_atom": 45, "band_gap_eV": 0.0, "band_gap_with_spin_orbit_eV": 0.0, "magnetic_order": "ferrimagnetic"}, "notes_on_the_results": {"notes": ["Both edges belong to the majority spin.", "HSE06 can hold up moments and open a false gap in a compound of a 4d or 5d metal that is really a metal, as many ruthenates and molybdates are.", "The remaining notes are on the crystal's structure and ground state.", "The crystal comes out as a metal with its U, which suits insulators: a U favours moments, and an order of charges or orbitals that would open a gap can be missed."]}, "run_times": {"this_property": ["HSE06 single point with band energies, 6 runs (20 atoms, 64 k-points, spin-polarised): from 3.2 min (bands at 12 k-points) to 8.0 min (bands at 17 k-points) on 16 vCPUs, summing to 33 min.", "PBEsol+U single point, 2 runs (20 atoms, 12 k-points, spin-polarised): 12 to 17 s each on 4 vCPUs (Intel Xeon).", "PBEsol+U search for the lowest filling of the orbitals (20 atoms, 12 k-points, spin-polarised, light settings): 40 s on 4 vCPUs (Intel Xeon).", "Together these used 9.0 vCPU-hours."]}}